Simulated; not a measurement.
{"formula": "CsCeS2", "space_group": "R-3m", "property": "effective masses", "method": {"name": "r²SCAN+rVV10 without spin–orbit coupling or phonons, as the bare bands' conductivity masses, averaged over each edge's carriers at 300 K", "program": "The DFT code and BoltzTraP2 26.3.1"}, "notes": ["A carrier's mass is the harmonic mean over directions.", "The distance to the next band is the least at one k-point, among the states within 0.1 eV of the edge.", "A density-of-states mass is that of one band with both spins which would hold as many carriers.", "The moments are held in their order, which a real crystal may have lost at 300 K. Another order, even of nearly the same energy, can halve or double a heavy mass.", "Values are capped at 50 mₑ. A heavier mass is only rough, and the interpolation's noise can make it far too light.", "Coordinates of k are in the reciprocal axes of the conventional cell.", "The remaining notes are on the crystal's structure and ground state.", "r²SCAN leaves the 4f electron of trivalent Ce at the Fermi level, which can make an insulator a metal. A partly filled 4f shell has several states in r²SCAN, and a calculation can end in one that is up to 0.1 eV per atom above the lowest.", "Beside the open 4f shell of trivalent Ce, Eu or Yb, the gap in r²SCAN+rVV10 usually opens at the 4f levels, and was 4 to 8 times too narrow in our tests on five oxides.", "r²SCAN+rVV10 can choose the wrong magnetic order, or give one to a crystal that really has none."], "caution": "Some of these results are doubtful; see the notes after them.", "values": {"electron_mass_mₑ": 0.73, "electron_masses_by_direction_mₑ": {"in the ab plane": 0.75, "along c": 0.71}, "electron_density_of_states_mass_mₑ": 0.96, "effective_density_of_conduction_states_at_300_K_per_cm3": 2.4e+19, "conduction_bottom_at": "zone-boundary point k = (0, 0.5, 1)", "distance_to_the_next_conduction_band_of_its_spin_eV": 0.22, "distance_to_the_conduction_bottom_of_the_other_spin_eV": 0.12, "hole_mass_mₑ": 37, "hole_masses_by_direction_mₑ": {"in the ab plane": 25, "along c": "over 50"}, "hole_density_of_states_mass_mₑ": 21, "effective_density_of_valence_states_at_300_K_per_cm3": 2.4e+21, "valence_top_at": "near k = (0.34, 0.34, 0)", "distance_to_the_next_valence_band_of_its_spin_eV": 2.05, "distance_to_the_valence_top_of_the_other_spin_eV": 2.07}, "structure": {"cell": {"a": 4.258, "c": 24.072}, "sites": [["Cs", "3a", 0, 0, 0], ["Ce", "3b", 0, 0, 0.5], ["S", "6c", 0, 0, 0.2292]], "relaxed_in": "r²SCAN+rVV10", "starting_structure": "a calculated one from the Materials Project"}, "ground_state": {"method": "r²SCAN+rVV10", "program": "dft", "energy_above_hull_meV_per_atom": 0, "magnetic_order": "ferromagnetic", "kind_of_order_is_decided_in_this_method": false}, "notes_on_the_results": {"notes": ["Holes, whose edge lies at a point near k = (0.34, 0.34, 0): 24.7 mₑ in the ab plane and 1100 along c, with a harmonic mean of 36.6. Their density-of-states mass, that of one band with both spins which would hold as many carriers as all their valleys do, is 20.6 mₑ. At the edge's own wavevector, the next band of its spin lies 2.45 eV lower. Among the states within 0.1 eV of the edge, that vertical distance falls to about 2.05 eV. The other spin's edge lies about 2.07 eV lower.", "The gap of these bands, 0.65 eV, is well under HSE06's, 2.83, so their edges may be other states than the real ones, or have other shapes.", "The conduction band may be cerium's 4f, which r²SCAN misplaces.", "The remaining notes are on the crystal's structure and ground state.", "The magnetic order is undecided, since the lowest states are too close to rank with confidence.", "The gap depends on the order: in r²SCAN+rVV10 and on the same k-points, another state, with opposed spins and no net moment, has a gap that is 0.05 eV wider."], "on_the_method": {"known_error": "We have no test on magnets or on bands as narrow as its holes', whose masses depend strongly on the functional, and whose real carriers often hop as small polarons."}}, "run_times": {"this_property": ["r²SCAN+rVV10 single point with band energies, 2 runs (4 atoms, 512 k-points, spin-polarised): 33 s (bands at 1 k-point) and 47 s (bands at 50 k-points) on 4 vCPUs (AMD EPYC).", "r²SCAN+rVV10 single point with band energies, 4 runs (4 atoms, 512 k-points, spin-polarised): from 18 s (bands at 320 k-points) to 21 s (bands at 124 k-points) on 16 vCPUs (AMD EPYC), summing to 77 s.", "BoltzTraP2, band interpolation and Boltzmann transport (4 atoms, 6 bands, 261 irreducible k-points): 7 s on 4 vCPUs (AMD EPYC).", "Together these used 26 vCPU-minutes."]}}